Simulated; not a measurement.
{"material": "amorphous Ga₀.₇Hf₀.₃O₁.₆₅ on GaN", "family": "amorphous insulators on GaN and silicon carbide", "design": {"channel": "GaN", "host": "Ga", "guest": "Hf", "share": 0.3, "nitrogen": 0}, "what": "one periodic stack of amorphous Ga₀.₇Hf₀.₃O₁.₆₅ and GaN(0001), with two interfaces", "formula": "Ga152Hf14H18N120O85", "method": "Quenched from the melt with the learned potential PET-MAD, and partly relaxed in r²SCAN with the channel's inner planes held. The barriers use this stack's line-up, HSE06 edges for the channel, and dielectric-dependent PBE0 edges for the vibrating glass. The channel is two mirrored halves, whose backs are capped with hydrogen and face each other across a gap.", "check_against_measurements": {"summary": "Barriers for holes were compared with 18 photoemission values from three groups, mostly of simple oxides on GaN. A change of insulator within one group's values was 0.63 eV off, against 1.03 eV for predicting no change, but among the metal oxides alone it was hardly better than predicting no change. Barriers for electrons failed the same check (1.6 eV off, no better than no change), and oxynitrides, the interface's own dipole and the other properties are unchecked.", "properties": {"barrier for holes": {"bar": "missed, with an error in a change of 0.63 eV, where 0.5 was allowed and predicting no change gives 1.03", "least_change_taken_as_resolved": "0.65 eV"}}, "failed": {"barrier for electrons": "an error in a change of 1.63 eV, against a bar of 0.50 and 1.60 for predicting no change"}}, "known_limit": "Against 12 measured cases on GaN and SiC, ten of this method's conduction edges were within about 0.8 eV, as often high as low. MgO's was about 3 eV too low, and that of an oxide of Al and Ti 1.5 eV too high. So a change in the barrier for electrons between insulators was no better than predicting none.", "caveats": ["By our own rule, a cell is partly crystallised if its cations' strongest Bragg peak is over half a perfect crystal's. Glassy ones have 0.15 to 0.4 of it, and some lie between.", "The hybrid's gaps of these glasses can miss those of real films by about 2 eV either way. Silica's is 9.9 eV against a measured 8.9 (Afanas'ev and Stesmans, 2000), and MgO's barriers on GaN are 2.3 eV for holes and 0.1 for electrons, against a measured 1.2 and 2.8 (Supardan and colleagues, 2019)."], "against_photoemission": "This very pair wasn't compared. In the check's Ga₂O₃ on GaN, the insulator's conduction edge over the channel's valence edge is 0.38 eV below one group's measured value, and the barrier for holes is within 0.1 eV of one group's measured value. This design may miss by another amount.", "quench_ps": 13.8, "partly_crystallised": false, "strongest_bragg_peak_of_the_cations": 0.214, "barriers_ev": {"electrons": 0.921, "holes": 1.209}, "r2scan_gap_at_one_k_point_ev": 1.702, "largest_force_left_ev_angstrom": 0.034, "structure_from_learned_potential": {"lattice_angstrom": [[9.567, 5.524, 0.0], [-9.567, 5.524, 0.0], [0.0, 0.0, 46.349]], "sites_fractional": [["Ga", 0.9972, 0.4984, 0.6053], ["Ga", 0.1601, 0.8321, 0.6056], ["Ga", 0.9895, 0.9925, 0.6033], ["Ga", 0.1591, 0.3312, 0.6036], ["Ga", 0.3268, 0.6631, 0.606], ["Ga", 0.3186, 0.1636, 0.6046], ["Ga", 0.4939, 0.4941, 0.602], ["Ga", 0.6593, 0.8287, 0.6042], ["Ga", 0.4929, 0.0047, 0.6072], ["Ga", 0.6619, 0.3328, 0.6035], ["Ga", 0.8324, 0.6641, 0.6049], ["Ga", 0.8253, 0.1605, 0.6052], ["N", 0.163, 0.666, 0.592], ["N", 0.3268, 0.9999, 0.5918], ["N", 0.1553, 0.1633, 0.5904], ["N", 0.3274, 0.4976, 0.5906], ["N", 0.4923, 0.8347, 0.5931], ["N", 0.4913, 0.3254, 0.591], ["N", 0.6638, 0.6629, 0.5912], ["N", 0.8246, 0.9952, 0.5906], ["N", 0.6607, 0.165, 0.5916], ["N", 0.8305, 0.497, 0.591], ["N", 0.9952, 0.8303, 0.5904], ["N", 0.9912, 0.3295, 0.5914], ["Ga", 0.1664, 0.6668, 0.5496], ["Ga", 0.3329, 0.9999, 0.5497], ["Ga", 0.1655, 0.1663, 0.5487], ["Ga", 0.3323, 0.5, 0.5488], ["Ga", 0.4986, 0.834, 0.55], ["Ga", 0.4988, 0.3316, 0.5487], ["Ga", 0.6674, 0.6668, 0.5491], ["Ga", 0.8324, 0.9997, 0.5489], ["Ga", 0.6657, 0.1659, 0.5494], ["Ga", 0.8336, 0.5, 0.5491], ["Ga", 0.9998, 0.8329, 0.5489], ["Ga", 0.9984, 0.3328, 0.5493], ["N", 0.0, 0.5, 0.5355], ["N", 0.1667, 0.8333, 0.5355], ["N", 0.0, 0.0, 0.5355], ["N", 0.1667, 0.3333, 0.5355], ["N", 0.3333, 0.6667, 0.5355], ["N", 0.3333, 0.1667, 0.5355], ["N", 0.5, 0.5, 0.5355], ["N", 0.6667, 0.8333, 0.5355], ["N", 0.5, 0.0, 0.5355], ["N", 0.6667, 0.3333, 0.5355], ["N", 0.8333, 0.6667, 0.5355], ["N", 0.8333, 0.1667, 0.5355], ["Ga", 0.0, 0.5, 0.4933], ["Ga", 0.1667, 0.8333, 0.4933], ["Ga", 0.0, 0.0, 0.4933], ["Ga", 0.1667, 0.3333, 0.4933], ["Ga", 0.3333, 0.6667, 0.4933], ["Ga", 0.3333, 0.1667, 0.4933], ["Ga", 0.5, 0.5, 0.4933], ["Ga", 0.6667, 0.8333, 0.4933], ["Ga", 0.5, 0.0, 0.4933], ["Ga", 0.6667, 0.3333, 0.4933], ["Ga", 0.8333, 0.6667, 0.4933], ["Ga", 0.8333, 0.1667, 0.4933], ["N", 0.1667, 0.6667, 0.4795], ["N", 0.3333, 1.0, 0.4795], ["N", 0.1667, 0.1667, 0.4795], ["N", 0.3333, 0.5, 0.4795], ["N", 0.5, 0.8333, 0.4795], ["N", 0.5, 0.3333, 0.4795], ["N", 0.6667, 0.6667, 0.4795], ["N", 0.8333, 1.0, 0.4795], ["N", 0.6667, 0.1667, 0.4795], ["N", 0.8333, 0.5, 0.4795], ["N", 0.0, 0.8333, 0.4795], ["N", 1.0, 0.3333, 0.4795], ["Ga", 0.1667, 0.6667, 0.4373], ["Ga", 0.3333, 1.0, 0.4373], ["Ga", 0.1667, 0.1667, 0.4373], ["Ga", 0.3333, 0.5, 0.4373], ["Ga", 0.5, 0.8333, 0.4373], ["Ga", 0.5, 0.3333, 0.4373], ["Ga", 0.6667, 0.6667, 0.4373], ["Ga", 0.8333, 1.0, 0.4373], ["Ga", 0.6667, 0.1667, 0.4373], ["Ga", 0.8333, 0.5, 0.4373], ["Ga", 0.0, 0.8333, 0.4373], ["Ga", 1.0, 0.3333, 0.4373], ["N", 0.0, 0.5, 0.4234], ["N", 0.1667, 0.8333, 0.4234], ["N", 0.0, 0.0, 0.4234], ["N", 0.1667, 0.3333, 0.4234], ["N", 0.3333, 0.6667, 0.4234], ["N", 0.3333, 0.1667, 0.4234], ["N", 0.5, 0.5, 0.4234], ["N", 0.6667, 0.8333, 0.4234], ["N", 0.5, 0.0, 0.4234], ["N", 0.6667, 0.3333, 0.4234], ["N", 0.8333, 0.6667, 0.4234], ["N", 0.8333, 0.1667, 0.4234], ["Ga", 0.0, 0.5, 0.3812], ["Ga", 0.1667, 0.8333, 0.3812], ["Ga", 0.0, 0.0, 0.3812], ["Ga", 0.1667, 0.3333, 0.3812], ["Ga", 0.3333, 0.6667, 0.3812], ["Ga", 0.3333, 0.1667, 0.3812], ["Ga", 0.5, 0.5, 0.3812], ["Ga", 0.6667, 0.8333, 0.3812], ["Ga", 0.5, 0.0, 0.3812], ["Ga", 0.6667, 0.3333, 0.3812], ["Ga", 0.8333, 0.6667, 0.3812], ["Ga", 0.8333, 0.1667, 0.3812], ["N", 0.1667, 0.6667, 0.3674], ["N", 0.3333, 1.0, 0.3674], ["N", 0.1667, 0.1667, 0.3674], ["N", 0.3333, 0.5, 0.3674], ["N", 0.5, 0.8333, 0.3674], ["N", 0.5, 0.3333, 0.3674], ["N", 0.6667, 0.6667, 0.3674], ["N", 0.8333, 1.0, 0.3674], ["N", 0.6667, 0.1667, 0.3674], ["N", 0.8333, 0.5, 0.3674], ["N", 0.0, 0.8333, 0.3674], ["N", 1.0, 0.3333, 0.3674], ["H", 0.3333, 1.0, 0.3454], ["H", 0.1667, 0.1667, 0.3454], ["H", 0.3333, 0.5, 0.3454], ["H", 0.5, 0.8333, 0.3454], ["H", 0.6667, 0.6667, 0.3454], ["H", 0.6667, 0.1667, 0.3454], ["H", 0.8333, 0.5, 0.3454], ["H", 0.0, 0.8333, 0.3454], ["H", 1.0, 0.3333, 0.3454], ["Ga", 0.0093, 0.5048, 0.9991], ["Ga", 0.1771, 0.8368, 0.9991], ["Ga", 0.0106, 0.0057, 0.9997], ["Ga", 0.1753, 0.3366, 0.0001], ["Ga", 0.3416, 0.6705, 0.998], ["Ga", 0.3408, 0.1706, 0.0008], ["Ga", 0.5084, 0.5072, 0.0005], ["Ga", 0.678, 0.843, 0.0014], ["Ga", 0.5073, 0.0067, 0.9981], ["Ga", 0.6754, 0.3415, 0.9992], ["Ga", 0.8401, 0.6724, 0.001], ["Ga", 0.842, 0.1733, 0.9983], ["N", 0.1745, 0.6681, 0.0135], ["N", 0.34, 0.0039, 0.014], ["N", 0.1747, 0.1714, 0.0142], ["N", 0.3396, 0.5042, 0.0136], ["N", 0.5062, 0.8382, 0.0125], ["N", 0.5078, 0.3398, 0.0137], ["N", 0.6738, 0.673, 0.0147], ["N", 0.8452, 0.0101, 0.0141], ["N", 0.6767, 0.1742, 0.0131], ["N", 0.8427, 0.5055, 0.0135], ["N", 0.009, 0.8382, 0.0131], ["N", 0.0081, 0.3382, 0.0129], ["Ga", 0.1677, 0.6666, 0.0555], ["Ga", 0.3343, 0.0002, 0.0557], ["Ga", 0.1677, 0.1673, 0.056], ["Ga", 0.334, 0.5009, 0.0557], ["Ga", 0.5001, 0.834, 0.0552], ["Ga", 0.5012, 0.3342, 0.0558], ["Ga", 0.6675, 0.6673, 0.0564], ["Ga", 0.8354, 0.0021, 0.0559], ["Ga", 0.6681, 0.1675, 0.0552], ["Ga", 0.8346, 0.5002, 0.0557], ["Ga", 0.0017, 0.8343, 0.0556], ["Ga", 0.0007, 0.3338, 0.0554], ["N", 0.0, 0.5, 0.0698], ["N", 0.1667, 0.8333, 0.0698], ["N", 0.0, 0.0, 0.0698], ["N", 0.1667, 0.3333, 0.0698], ["N", 0.3333, 0.6667, 0.0698], ["N", 0.3333, 0.1667, 0.0698], ["N", 0.5, 0.5, 0.0698], ["N", 0.6667, 0.8333, 0.0698], ["N", 0.5, 0.0, 0.0698], ["N", 0.6667, 0.3333, 0.0698], ["N", 0.8333, 0.6667, 0.0698], ["N", 0.8333, 0.1667, 0.0698], ["Ga", 0.0, 0.5, 0.1121], ["Ga", 0.1667, 0.8333, 0.1121], ["Ga", 0.0, 0.0, 0.1121], ["Ga", 0.1667, 0.3333, 0.1121], ["Ga", 0.3333, 0.6667, 0.1121], ["Ga", 0.3333, 0.1667, 0.1121], ["Ga", 0.5, 0.5, 0.1121], ["Ga", 0.6667, 0.8333, 0.1121], ["Ga", 0.5, 0.0, 0.1121], ["Ga", 0.6667, 0.3333, 0.1121], ["Ga", 0.8333, 0.6667, 0.1121], ["Ga", 0.8333, 0.1667, 0.1121], ["N", 0.1667, 0.6667, 0.1259], ["N", 0.3333, 1.0, 0.1259], ["N", 0.1667, 0.1667, 0.1259], ["N", 0.3333, 0.5, 0.1259], ["N", 0.5, 0.8333, 0.1259], ["N", 0.5, 0.3333, 0.1259], ["N", 0.6667, 0.6667, 0.1259], ["N", 0.8333, 1.0, 0.1259], ["N", 0.6667, 0.1667, 0.1259], ["N", 0.8333, 0.5, 0.1259], ["N", 0.0, 0.8333, 0.1259], ["N", 1.0, 0.3333, 0.1259], ["Ga", 0.1667, 0.6667, 0.1681], ["Ga", 0.3333, 1.0, 0.1681], ["Ga", 0.1667, 0.1667, 0.1681], ["Ga", 0.3333, 0.5, 0.1681], ["Ga", 0.5, 0.8333, 0.1681], ["Ga", 0.5, 0.3333, 0.1681], ["Ga", 0.6667, 0.6667, 0.1681], ["Ga", 0.8333, 1.0, 0.1681], ["Ga", 0.6667, 0.1667, 0.1681], ["Ga", 0.8333, 0.5, 0.1681], ["Ga", 0.0, 0.8333, 0.1681], ["Ga", 1.0, 0.3333, 0.1681], ["N", 0.0, 0.5, 0.1819], ["N", 0.1667, 0.8333, 0.1819], ["N", 0.0, 0.0, 0.1819], ["N", 0.1667, 0.3333, 0.1819], ["N", 0.3333, 0.6667, 0.1819], ["N", 0.3333, 0.1667, 0.1819], ["N", 0.5, 0.5, 0.1819], ["N", 0.6667, 0.8333, 0.1819], ["N", 0.5, 0.0, 0.1819], ["N", 0.6667, 0.3333, 0.1819], ["N", 0.8333, 0.6667, 0.1819], ["N", 0.8333, 0.1667, 0.1819], ["Ga", 0.0, 0.5, 0.2241], ["Ga", 0.1667, 0.8333, 0.2241], ["Ga", 0.0, 0.0, 0.2241], ["Ga", 0.1667, 0.3333, 0.2241], ["Ga", 0.3333, 0.6667, 0.2241], ["Ga", 0.3333, 0.1667, 0.2241], ["Ga", 0.5, 0.5, 0.2241], ["Ga", 0.6667, 0.8333, 0.2241], ["Ga", 0.5, 0.0, 0.2241], ["Ga", 0.6667, 0.3333, 0.2241], ["Ga", 0.8333, 0.6667, 0.2241], ["Ga", 0.8333, 0.1667, 0.2241], ["N", 0.1667, 0.6667, 0.238], ["N", 0.3333, 1.0, 0.238], ["N", 0.1667, 0.1667, 0.238], ["N", 0.3333, 0.5, 0.238], ["N", 0.5, 0.8333, 0.238], ["N", 0.5, 0.3333, 0.238], ["N", 0.6667, 0.6667, 0.238], ["N", 0.8333, 1.0, 0.238], ["N", 0.6667, 0.1667, 0.238], ["N", 0.8333, 0.5, 0.238], ["N", 0.0, 0.8333, 0.238], ["N", 1.0, 0.3333, 0.238], ["H", 0.3333, 1.0, 0.26], ["H", 0.1667, 0.1667, 0.26], ["H", 0.3333, 0.5, 0.26], ["H", 0.5, 0.8333, 0.26], ["H", 0.6667, 0.6667, 0.26], ["H", 0.6667, 0.1667, 0.26], ["H", 0.8333, 0.5, 0.26], ["H", 0.0, 0.8333, 0.26], ["H", 1.0, 0.3333, 0.26], ["O", 0.7909, 0.3458, 0.6887], ["Ga", 0.6088, 0.5466, 0.8787], ["Hf", 0.4904, 0.8955, 0.7949], ["O", 0.2536, 0.384, 0.7971], ["O", 0.7445, 0.5877, 0.9088], ["O", 0.9777, 0.1151, 0.6898], ["O", 0.6658, 0.0472, 0.6924], ["Hf", 0.1269, 0.8607, 0.885], ["O", 0.4876, 0.4755, 0.6416], ["O", 0.1383, 0.8624, 0.8116], ["O", 0.5796, 0.3714, 0.8705], ["O", 0.6129, 0.1106, 0.8621], ["O", 0.2919, 0.0094, 0.8589], ["O", 0.5599, 0.7265, 0.8009], ["O", 0.1725, 0.4926, 0.9157], ["O", 0.0895, 0.4623, 0.7567], ["Hf", 0.032, 0.8904, 0.7764], ["Ga", 0.1954, 0.1585, 0.9379], ["O", 0.331, 0.318, 0.9122], ["Ga", 0.4754, 0.2034, 0.7269], ["O", 0.8714, 0.6605, 0.6435], ["Ga", 0.2246, 0.6548, 0.751], ["Ga", 0.2166, 0.4375, 0.7238], ["O", 0.7814, 0.1196, 0.644], ["O", 0.1783, 0.0871, 0.7907], ["O", 0.8181, 0.3586, 0.911], ["O", 0.4853, 0.0569, 0.6467], ["Ga", 0.9993, 0.8187, 0.6693], ["O", 0.4168, 0.0158, 0.7241], ["Ga", 0.6803, 0.2789, 0.8836], ["O", 0.9692, 0.982, 0.6434], ["O", 0.1668, 0.2612, 0.7381], ["O", 0.2848, 0.7267, 0.7863], ["O", 0.8519, 0.8354, 0.6893], ["Ga", 0.9795, 0.1199, 0.7303], ["Ga", 0.5482, 0.3848, 0.6667], ["O", 0.6088, 0.5415, 0.6897], ["O", 0.9528, 0.253, 0.8059], ["Ga", 0.4678, 0.9237, 0.87], ["O", 0.8587, 0.4999, 0.7521], ["O", 0.5868, 0.7811, 0.6968], ["O", 0.3605, 0.5885, 0.7439], ["Ga", 0.7805, 0.8791, 0.8729], ["O", 0.0067, 0.493, 0.9578], ["O", 0.3224, 0.8396, 0.8984], ["O", 0.8781, 0.1815, 0.9578], ["Ga", 0.1923, 0.7346, 0.8207], ["O", 0.6299, 0.4813, 0.7927], ["O", 0.8222, 0.6579, 0.9613], ["Ga", 0.6184, 0.0545, 0.7305], ["O", 0.4217, 0.2702, 0.7581], ["O", 0.0361, 0.6882, 0.9134], ["O", 0.1854, 0.3326, 0.9592], ["O", 0.672, 0.3548, 0.9592], ["Ga", 0.2315, 0.8757, 0.7198], ["O", 0.6428, 0.8047, 0.6438], ["Ga", 0.2827, 0.0415, 0.8187], ["O", 0.7237, 0.8641, 0.9628], ["O", 0.4355, 0.048, 0.7938], ["Ga", 0.2518, 0.2538, 0.7722], ["O", 0.1713, 0.9576, 0.6922], ["Hf", 0.3503, 0.491, 0.9318], ["Hf", 0.8524, 0.52, 0.9339], ["Ga", 0.0965, 0.4211, 0.7971], ["O", 0.0226, 0.5534, 0.8093], ["O", 0.6714, 0.6828, 0.7437], ["O", 0.9876, 0.9186, 0.8722], ["Ga", 0.2707, 0.389, 0.8379], ["O", 0.708, 0.7043, 0.8544], ["O", 0.337, 0.6506, 0.9575], ["Ga", 0.6725, 0.1804, 0.6653], ["O", 0.8465, 0.1717, 0.7373], ["O", 0.4081, 0.2348, 0.8271], ["O", 0.032, 0.0253, 0.9595], ["O", 0.2728, 0.1586, 0.6449], ["Ga", 0.3152, 0.0326, 0.6638], ["O", 0.4576, 0.2242, 0.6878], ["Ga", 0.1527, 0.4718, 0.6654], ["Hf", 0.217, 0.7045, 0.9316], ["Hf", 0.686, 0.6951, 0.9375], ["O", 0.8553, 0.7185, 0.7913], ["O", 0.2428, 0.7192, 0.7147], ["O", 0.117, 0.8192, 0.751], ["Hf", 0.8844, 0.3637, 0.7282], ["O", 0.6738, 0.3503, 0.6444], ["O", 0.5856, 0.8445, 0.8665], ["Ga", 0.1056, 0.1509, 0.6603], ["O", 0.5149, 0.5434, 0.9611], ["Ga", 0.5143, 0.1828, 0.9459], ["O", 0.3195, 0.6251, 0.6454], ["O", 0.165, 0.4784, 0.8378], ["Ga", 0.8713, 0.5126, 0.6661], ["O", 0.522, 0.0352, 0.9598], ["O", 0.7887, 0.881, 0.9126], ["O", 0.8711, 0.0686, 0.8593], ["Ga", 0.0393, 0.11, 0.8778], ["O", 0.9535, 0.9706, 0.7499], ["O", 0.2067, 0.0501, 0.9069], ["Hf", 0.5353, 0.2665, 0.7949], ["O", 0.6755, 0.0164, 0.8082], ["O", 0.062, 0.4204, 0.7018], ["Ga", 0.6666, 0.6602, 0.7842], ["Ga", 0.5347, 0.7317, 0.7346], ["O", 0.3843, 0.8308, 0.8343], ["O", 0.1314, 0.3148, 0.6435], ["Ga", 0.0291, 0.3387, 0.938], ["Ga", 0.5416, 0.7011, 0.8408], ["O", 0.5575, 0.8931, 0.752], ["Hf", 0.7709, 0.954, 0.6735], ["O", 0.8518, 0.3549, 0.8562], ["O", 0.3494, 0.1796, 0.9608], ["O", 0.165, 0.8605, 0.6447], ["Hf", 0.4841, 0.6245, 0.6683], ["O", 0.7283, 0.3136, 0.8041], ["O", 0.3112, 0.4773, 0.6884], ["O", 0.4421, 0.5165, 0.8514], ["O", 0.5218, 0.61, 0.9074], ["O", 0.1992, 0.8162, 0.9611], ["Ga", 0.8766, 0.0223, 0.9412], ["Ga", 0.0227, 0.5028, 0.8532], ["Hf", 0.372, 0.2061, 0.8796], ["O", 0.6499, 0.2332, 0.7398], ["O", 0.0245, 0.1699, 0.9148], ["O", 0.5053, 0.1799, 0.9067], ["O", 0.011, 0.4973, 0.6458], ["O", 0.9175, 0.6444, 0.6964], ["Hf", 0.7989, 0.1708, 0.8329], ["Ga", 0.7677, 0.6697, 0.71], ["O", 0.2036, 0.2265, 0.859], ["Hf", 0.8383, 0.5184, 0.7922], ["O", 0.1007, 0.6916, 0.8577]]}, "structure_after_r2scan": {"lattice_angstrom": [[9.567, 5.524, 0.0], [-9.567, 5.524, 0.0], [0.0, 0.0, 46.349]], "sites_fractional": [["Ga", 0.9965, 0.4976, 0.6059], ["Ga", 0.159, 0.8315, 0.6061], ["Ga", 0.9877, 0.9928, 0.6036], ["Ga", 0.1587, 0.3309, 0.6042], ["Ga", 0.3264, 0.663, 0.6066], ["Ga", 0.3177, 0.1628, 0.6053], ["Ga", 0.4934, 0.4937, 0.6027], ["Ga", 0.6587, 0.828, 0.6047], ["Ga", 0.4924, 0.0046, 0.6077], ["Ga", 0.6616, 0.3331, 0.6041], ["Ga", 0.8326, 0.6639, 0.6056], ["Ga", 0.8245, 0.1596, 0.6056], ["N", 0.1622, 0.6655, 0.5924], ["N", 0.3262, 0.9996, 0.5922], ["N", 0.1551, 0.1632, 0.5907], ["N", 0.3272, 0.4975, 0.591], ["N", 0.4919, 0.8345, 0.5934], ["N", 0.4906, 0.3249, 0.5913], ["N", 0.6635, 0.6622, 0.5915], ["N", 0.8229, 0.9945, 0.5906], ["N", 0.6601, 0.1652, 0.592], ["N", 0.8303, 0.4967, 0.5913], ["N", 0.9946, 0.8308, 0.5908], ["N", 0.9908, 0.329, 0.5917], ["Ga", 0.1663, 0.6668, 0.5499], ["Ga", 0.3328, 0.9999, 0.5499], ["Ga", 0.1654, 0.1664, 0.5489], ["Ga", 0.3322, 0.5, 0.5491], ["Ga", 0.4985, 0.834, 0.5503], ["Ga", 0.4987, 0.3316, 0.549], ["Ga", 0.6674, 0.6667, 0.5493], ["Ga", 0.8321, 0.9996, 0.5489], ["Ga", 0.6657, 0.166, 0.5497], ["Ga", 0.8336, 0.5, 0.5493], ["Ga", 0.9997, 0.8329, 0.5491], ["Ga", 0.9983, 0.3328, 0.5495], ["N", 0.0, 0.5, 0.5355], ["N", 0.1667, 0.8333, 0.5355], ["N", 0.0, 0.0, 0.5355], ["N", 0.1667, 0.3333, 0.5355], ["N", 0.3333, 0.6667, 0.5355], ["N", 0.3333, 0.1667, 0.5355], ["N", 0.5, 0.5, 0.5355], ["N", 0.6667, 0.8333, 0.5355], ["N", 0.5, 0.0, 0.5355], ["N", 0.6667, 0.3333, 0.5355], ["N", 0.8333, 0.6667, 0.5355], ["N", 0.8333, 0.1667, 0.5355], ["Ga", 0.0, 0.5, 0.4933], ["Ga", 0.1667, 0.8333, 0.4933], ["Ga", 0.0, 0.0, 0.4933], ["Ga", 0.1667, 0.3333, 0.4933], ["Ga", 0.3333, 0.6667, 0.4933], ["Ga", 0.3333, 0.1667, 0.4933], ["Ga", 0.5, 0.5, 0.4933], ["Ga", 0.6667, 0.8333, 0.4933], ["Ga", 0.5, 0.0, 0.4933], ["Ga", 0.6667, 0.3333, 0.4933], ["Ga", 0.8333, 0.6667, 0.4933], ["Ga", 0.8333, 0.1667, 0.4933], ["N", 0.1667, 0.6667, 0.4795], ["N", 0.3333, 1.0, 0.4795], ["N", 0.1667, 0.1667, 0.4795], ["N", 0.3333, 0.5, 0.4795], ["N", 0.5, 0.8333, 0.4795], ["N", 0.5, 0.3333, 0.4795], ["N", 0.6667, 0.6667, 0.4795], ["N", 0.8333, 1.0, 0.4795], ["N", 0.6667, 0.1667, 0.4795], ["N", 0.8333, 0.5, 0.4795], ["N", 0.0, 0.8333, 0.4795], ["N", 1.0, 0.3333, 0.4795], ["Ga", 0.1667, 0.6667, 0.4373], ["Ga", 0.3333, 1.0, 0.4373], ["Ga", 0.1667, 0.1667, 0.4373], ["Ga", 0.3333, 0.5, 0.4373], ["Ga", 0.5, 0.8333, 0.4373], ["Ga", 0.5, 0.3333, 0.4373], ["Ga", 0.6667, 0.6667, 0.4373], ["Ga", 0.8333, 1.0, 0.4373], ["Ga", 0.6667, 0.1667, 0.4373], ["Ga", 0.8333, 0.5, 0.4373], ["Ga", 0.0, 0.8333, 0.4373], ["Ga", 1.0, 0.3333, 0.4373], ["N", 0.0, 0.5, 0.4234], ["N", 0.1667, 0.8333, 0.4234], ["N", 0.0, 0.0, 0.4234], ["N", 0.1667, 0.3333, 0.4234], ["N", 0.3333, 0.6667, 0.4234], ["N", 0.3333, 0.1667, 0.4234], ["N", 0.5, 0.5, 0.4234], ["N", 0.6667, 0.8333, 0.4234], ["N", 0.5, 0.0, 0.4234], ["N", 0.6667, 0.3333, 0.4234], ["N", 0.8333, 0.6667, 0.4234], ["N", 0.8333, 0.1667, 0.4234], ["Ga", 0.0, 0.5, 0.3812], ["Ga", 0.1667, 0.8333, 0.3812], ["Ga", 0.0, 0.0, 0.3812], ["Ga", 0.1667, 0.3333, 0.3812], ["Ga", 0.3333, 0.6667, 0.3812], ["Ga", 0.3333, 0.1667, 0.3812], ["Ga", 0.5, 0.5, 0.3812], ["Ga", 0.6667, 0.8333, 0.3812], ["Ga", 0.5, 0.0, 0.3812], ["Ga", 0.6667, 0.3333, 0.3812], ["Ga", 0.8333, 0.6667, 0.3812], ["Ga", 0.8333, 0.1667, 0.3812], ["N", 0.1667, 0.6667, 0.3674], ["N", 0.3333, 1.0, 0.3674], ["N", 0.1667, 0.1667, 0.3674], ["N", 0.3333, 0.5, 0.3674], ["N", 0.5, 0.8333, 0.3674], ["N", 0.5, 0.3333, 0.3674], ["N", 0.6667, 0.6667, 0.3674], ["N", 0.8333, 1.0, 0.3674], ["N", 0.6667, 0.1667, 0.3674], ["N", 0.8333, 0.5, 0.3674], ["N", 0.0, 0.8333, 0.3674], ["N", 1.0, 0.3333, 0.3674], ["H", 0.3333, 1.0, 0.3454], ["H", 0.1667, 0.1667, 0.3454], ["H", 0.3333, 0.5, 0.3454], ["H", 0.5, 0.8333, 0.3454], ["H", 0.6667, 0.6667, 0.3454], ["H", 0.6667, 0.1667, 0.3454], ["H", 0.8333, 0.5, 0.3454], ["H", 0.0, 0.8333, 0.3454], ["H", 1.0, 0.3333, 0.3454], ["Ga", 0.0084, 0.5028, 0.9995], ["Ga", 0.1765, 0.8348, 0.9994], ["Ga", 0.0094, 0.0037, 0.0001], ["Ga", 0.1743, 0.3346, 0.0005], ["Ga", 0.3402, 0.6679, 0.9984], ["Ga", 0.3395, 0.1685, 0.0012], ["Ga", 0.5069, 0.505, 0.0009], ["Ga", 0.6767, 0.8407, 0.0017], ["Ga", 0.5065, 0.0046, 0.9987], ["Ga", 0.6741, 0.3391, 0.9996], ["Ga", 0.839, 0.6702, 0.0013], ["Ga", 0.8411, 0.1711, 0.9987], ["N", 0.1738, 0.6663, 0.0138], ["N", 0.3392, 0.0021, 0.0143], ["N", 0.1737, 0.1695, 0.0144], ["N", 0.3385, 0.5022, 0.0139], ["N", 0.5052, 0.836, 0.0127], ["N", 0.5067, 0.338, 0.0139], ["N", 0.6729, 0.671, 0.0149], ["N", 0.8442, 0.008, 0.0142], ["N", 0.6763, 0.1726, 0.0133], ["N", 0.8419, 0.5036, 0.0136], ["N", 0.0082, 0.8362, 0.0132], ["N", 0.0074, 0.3363, 0.0132], ["Ga", 0.1676, 0.6664, 0.0556], ["Ga", 0.3341, 0.9999, 0.0559], ["Ga", 0.1675, 0.1671, 0.0562], ["Ga", 0.3338, 0.5007, 0.0558], ["Ga", 0.4999, 0.8336, 0.0553], ["Ga", 0.501, 0.334, 0.0559], ["Ga", 0.6673, 0.6671, 0.0564], ["Ga", 0.8352, 0.0019, 0.056], ["Ga", 0.668, 0.1673, 0.0553], ["Ga", 0.8344, 0.5, 0.0558], ["Ga", 0.0016, 0.834, 0.0556], ["Ga", 0.0006, 0.3336, 0.0555], ["N", 0.0, 0.5, 0.0698], ["N", 0.1667, 0.8333, 0.0698], ["N", 0.0, 0.0, 0.0698], ["N", 0.1667, 0.3333, 0.0698], ["N", 0.3333, 0.6667, 0.0698], ["N", 0.3333, 0.1667, 0.0698], ["N", 0.5, 0.5, 0.0698], ["N", 0.6667, 0.8333, 0.0698], ["N", 0.5, 0.0, 0.0698], ["N", 0.6667, 0.3333, 0.0698], ["N", 0.8333, 0.6667, 0.0698], ["N", 0.8333, 0.1667, 0.0698], ["Ga", 0.0, 0.5, 0.1121], ["Ga", 0.1667, 0.8333, 0.1121], ["Ga", 0.0, 0.0, 0.1121], ["Ga", 0.1667, 0.3333, 0.1121], ["Ga", 0.3333, 0.6667, 0.1121], ["Ga", 0.3333, 0.1667, 0.1121], ["Ga", 0.5, 0.5, 0.1121], ["Ga", 0.6667, 0.8333, 0.1121], ["Ga", 0.5, 0.0, 0.1121], ["Ga", 0.6667, 0.3333, 0.1121], ["Ga", 0.8333, 0.6667, 0.1121], ["Ga", 0.8333, 0.1667, 0.1121], ["N", 0.1667, 0.6667, 0.1259], ["N", 0.3333, 1.0, 0.1259], ["N", 0.1667, 0.1667, 0.1259], ["N", 0.3333, 0.5, 0.1259], ["N", 0.5, 0.8333, 0.1259], ["N", 0.5, 0.3333, 0.1259], ["N", 0.6667, 0.6667, 0.1259], ["N", 0.8333, 1.0, 0.1259], ["N", 0.6667, 0.1667, 0.1259], ["N", 0.8333, 0.5, 0.1259], ["N", 0.0, 0.8333, 0.1259], ["N", 1.0, 0.3333, 0.1259], ["Ga", 0.1667, 0.6667, 0.1681], ["Ga", 0.3333, 1.0, 0.1681], ["Ga", 0.1667, 0.1667, 0.1681], ["Ga", 0.3333, 0.5, 0.1681], ["Ga", 0.5, 0.8333, 0.1681], ["Ga", 0.5, 0.3333, 0.1681], ["Ga", 0.6667, 0.6667, 0.1681], ["Ga", 0.8333, 1.0, 0.1681], ["Ga", 0.6667, 0.1667, 0.1681], ["Ga", 0.8333, 0.5, 0.1681], ["Ga", 0.0, 0.8333, 0.1681], ["Ga", 1.0, 0.3333, 0.1681], ["N", 0.0, 0.5, 0.1819], ["N", 0.1667, 0.8333, 0.1819], ["N", 0.0, 0.0, 0.1819], ["N", 0.1667, 0.3333, 0.1819], ["N", 0.3333, 0.6667, 0.1819], ["N", 0.3333, 0.1667, 0.1819], ["N", 0.5, 0.5, 0.1819], ["N", 0.6667, 0.8333, 0.1819], ["N", 0.5, 0.0, 0.1819], ["N", 0.6667, 0.3333, 0.1819], ["N", 0.8333, 0.6667, 0.1819], ["N", 0.8333, 0.1667, 0.1819], ["Ga", 0.0, 0.5, 0.2241], ["Ga", 0.1667, 0.8333, 0.2241], ["Ga", 0.0, 0.0, 0.2241], ["Ga", 0.1667, 0.3333, 0.2241], ["Ga", 0.3333, 0.6667, 0.2241], ["Ga", 0.3333, 0.1667, 0.2241], ["Ga", 0.5, 0.5, 0.2241], ["Ga", 0.6667, 0.8333, 0.2241], ["Ga", 0.5, 0.0, 0.2241], ["Ga", 0.6667, 0.3333, 0.2241], ["Ga", 0.8333, 0.6667, 0.2241], ["Ga", 0.8333, 0.1667, 0.2241], ["N", 0.1667, 0.6667, 0.238], ["N", 0.3333, 1.0, 0.238], ["N", 0.1667, 0.1667, 0.238], ["N", 0.3333, 0.5, 0.238], ["N", 0.5, 0.8333, 0.238], ["N", 0.5, 0.3333, 0.238], ["N", 0.6667, 0.6667, 0.238], ["N", 0.8333, 1.0, 0.238], ["N", 0.6667, 0.1667, 0.238], ["N", 0.8333, 0.5, 0.238], ["N", 0.0, 0.8333, 0.238], ["N", 1.0, 0.3333, 0.238], ["H", 0.3333, 1.0, 0.26], ["H", 0.1667, 0.1667, 0.26], ["H", 0.3333, 0.5, 0.26], ["H", 0.5, 0.8333, 0.26], ["H", 0.6667, 0.6667, 0.26], ["H", 0.6667, 0.1667, 0.26], ["H", 0.8333, 0.5, 0.26], ["H", 0.0, 0.8333, 0.26], ["H", 1.0, 0.3333, 0.26], ["O", 0.7891, 0.3382, 0.6891], ["Ga", 0.6066, 0.5397, 0.8792], ["Hf", 0.4882, 0.8886, 0.7959], ["O", 0.2529, 0.3773, 0.7979], ["O", 0.7415, 0.5805, 0.9093], ["O", 0.9781, 0.1109, 0.6909], ["O", 0.6661, 0.0404, 0.693], ["Hf", 0.1248, 0.854, 0.8856], ["O", 0.4856, 0.4733, 0.6422], ["O", 0.1362, 0.8556, 0.8127], ["O", 0.5794, 0.3649, 0.8714], ["O", 0.6119, 0.104, 0.863], ["O", 0.292, 0.002, 0.8598], ["O", 0.5575, 0.7186, 0.8018], ["O", 0.1691, 0.4864, 0.9159], ["O", 0.0886, 0.4538, 0.7574], ["Hf", 0.029, 0.8858, 0.7779], ["Ga", 0.1932, 0.152, 0.9382], ["O", 0.3295, 0.3111, 0.913], ["Ga", 0.4759, 0.1985, 0.7278], ["O", 0.8725, 0.6573, 0.644], ["Ga", 0.2242, 0.6459, 0.752], ["Ga", 0.2165, 0.4318, 0.7244], ["O", 0.7808, 0.1169, 0.6443], ["O", 0.1762, 0.0823, 0.7921], ["O", 0.8166, 0.3509, 0.9122], ["O", 0.4845, 0.0546, 0.6475], ["Ga", 0.0007, 0.8071, 0.6712], ["O", 0.4181, 0.0113, 0.725], ["Ga", 0.6791, 0.2713, 0.8846], ["O", 0.9629, 0.9868, 0.6434], ["O", 0.1664, 0.2554, 0.7387], ["O", 0.2819, 0.7192, 0.7872], ["O", 0.8543, 0.8299, 0.6896], ["Ga", 0.9787, 0.1149, 0.7315], ["Ga", 0.5431, 0.3799, 0.6674], ["O", 0.6065, 0.5373, 0.6903], ["O", 0.9519, 0.2458, 0.807], ["Ga", 0.4661, 0.9171, 0.8708], ["O", 0.858, 0.4924, 0.7531], ["O", 0.5906, 0.7767, 0.6979], ["O", 0.361, 0.5828, 0.7447], ["Ga", 0.7785, 0.8725, 0.8734], ["O", 0.0061, 0.4905, 0.9583], ["O", 0.3209, 0.8332, 0.8992], ["O", 0.8776, 0.1772, 0.9583], ["Ga", 0.1901, 0.7274, 0.8217], ["O", 0.6276, 0.4738, 0.7939], ["O", 0.8199, 0.6525, 0.9617], ["Ga", 0.6208, 0.0497, 0.7312], ["O", 0.4197, 0.2619, 0.7591], ["O", 0.034, 0.6837, 0.9142], ["O", 0.1838, 0.329, 0.9597], ["O", 0.6695, 0.3509, 0.9596], ["Ga", 0.2331, 0.8714, 0.7214], ["O", 0.6424, 0.8018, 0.6442], ["Ga", 0.2809, 0.0351, 0.8198], ["O", 0.7218, 0.8588, 0.9632], ["O", 0.4338, 0.0412, 0.7953], ["Ga", 0.2507, 0.2475, 0.7729], ["O", 0.1713, 0.9498, 0.6933], ["Hf", 0.3481, 0.4854, 0.932], ["Hf", 0.8502, 0.5147, 0.9342], ["Ga", 0.0955, 0.4136, 0.798], ["O", 0.0204, 0.5451, 0.8101], ["O", 0.6712, 0.6761, 0.7447], ["O", 0.985, 0.9119, 0.873], ["Ga", 0.2699, 0.3811, 0.8386], ["O", 0.706, 0.6977, 0.855], ["O", 0.3335, 0.6443, 0.9581], ["Ga", 0.672, 0.1737, 0.6662], ["O", 0.8455, 0.1669, 0.7382], ["O", 0.4065, 0.2289, 0.8285], ["O", 0.0299, 0.0213, 0.96], ["O", 0.2696, 0.154, 0.6455], ["Ga", 0.3135, 0.0295, 0.6647], ["O", 0.4539, 0.2203, 0.6888], ["Ga", 0.1533, 0.4718, 0.6661], ["Hf", 0.2141, 0.6983, 0.9323], ["Hf", 0.6838, 0.6894, 0.9379], ["O", 0.8538, 0.7108, 0.7925], ["O", 0.2403, 0.7132, 0.7161], ["O", 0.1151, 0.8196, 0.7517], ["Hf", 0.8847, 0.3593, 0.7288], ["O", 0.673, 0.3512, 0.645], ["O", 0.584, 0.8378, 0.8677], ["Ga", 0.1032, 0.1499, 0.6608], ["O", 0.5117, 0.5388, 0.9615], ["Ga", 0.512, 0.1783, 0.9464], ["O", 0.3195, 0.6256, 0.646], ["O", 0.1635, 0.4694, 0.8389], ["Ga", 0.8647, 0.5036, 0.6661], ["O", 0.5212, 0.032, 0.9605], ["O", 0.7881, 0.8746, 0.9132], ["O", 0.8686, 0.0622, 0.86], ["Ga", 0.0365, 0.1026, 0.8783], ["O", 0.9492, 0.966, 0.7516], ["O", 0.205, 0.0429, 0.9076], ["Hf", 0.5326, 0.2595, 0.7962], ["O", 0.6722, 0.0066, 0.8097], ["O", 0.0623, 0.4169, 0.7024], ["Ga", 0.6652, 0.6528, 0.7854], ["Ga", 0.5356, 0.7266, 0.7356], ["O", 0.3828, 0.8212, 0.8352], ["O", 0.1324, 0.315, 0.6441], ["Ga", 0.0266, 0.3332, 0.9382], ["Ga", 0.5385, 0.6944, 0.8418], ["O", 0.557, 0.8878, 0.7528], ["Hf", 0.7742, 0.9508, 0.6736], ["O", 0.851, 0.3474, 0.8574], ["O", 0.3469, 0.1744, 0.9613], ["O", 0.1635, 0.8581, 0.6452], ["Hf", 0.4847, 0.6233, 0.6691], ["O", 0.7255, 0.3068, 0.8054], ["O", 0.3117, 0.4764, 0.689], ["O", 0.4401, 0.5094, 0.8525], ["O", 0.5195, 0.6038, 0.9078], ["O", 0.1982, 0.8119, 0.9616], ["Ga", 0.8741, 0.017, 0.9414], ["Ga", 0.0222, 0.4947, 0.8541], ["Hf", 0.3712, 0.2002, 0.8803], ["O", 0.6502, 0.2282, 0.7404], ["O", 0.0224, 0.1639, 0.9152], ["O", 0.5033, 0.1731, 0.9074], ["O", 0.0095, 0.4943, 0.6463], ["O", 0.9131, 0.6342, 0.697], ["Hf", 0.7966, 0.1638, 0.8337], ["Ga", 0.7655, 0.6648, 0.7107], ["O", 0.2015, 0.2197, 0.86], ["Hf", 0.8364, 0.5109, 0.7933], ["O", 0.0989, 0.6832, 0.8585]]}, "definitions": "The barrier for holes is the channel's valence edge less the insulator's, and that for electrons is the insulator's conduction edge less the channel's. By our own rule, the glass's valence edge passes over one filled level for every 20 anions, which in oxides usually puts it 0.2 to 0.7 eV under the highest, and with nitrogen can put it further. Its conduction edge passes over up to as many empty levels that are spread over fewer than ten atoms.", "run_times": ["r²SCAN and HSE06 on the channel's crystal (4 atoms): 11 s on 16 vCPUs (Intel Xeon).", "melt, quench and vibrations of the glass with PET-MAD, 6 runs (114 atoms): 2,426 to 3,129 s each on 4 vCPUs (AMD EPYC).", "r²SCAN relaxation of the glass in the DFT code, 6 runs (114 atoms): 169 to 341 s each on 16 vCPUs (AMD EPYC, Intel Xeon).", "levels of the glass in the DFT code, once with HSE06 and twice with dielectric-dependent PBE0, 6 runs (114 atoms): 512 to 925 s each on 16 vCPUs (AMD EPYC, Intel Xeon).", "melt and quench of the insulator on the channel with PET-MAD, 10 runs (299 atoms): 1,456 to 3,195 s each on 16 vCPUs (AMD EPYC).", "r²SCAN relaxation of the stack in the DFT code, 10 runs (389 atoms): 411 to 1,164 s each on 16 vCPUs (AMD EPYC, Intel Xeon)."]}